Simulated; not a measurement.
{"material": "amorphous La oxynitride with 21% N", "nominal_atomic_percent": {"La": 42.42, "N": 12.09, "O": 45.49}, "how_its_cells_were_made": "The learned potential PET-MAD-S 1.6 cooled 6 melts of about 99 atoms (starting temperature 3800 to 4100 K) at 85 to 270 K/ps, with its pressure corrected to DFT's, to 45% of their starting temperature, and then to 300 K in a few ps. VASP, in r²SCAN+rVV10 without spin, then relaxed each glass's atoms and volume at 0 K. Springs kept the hot anions from pairing. So fast a quench leaves more disorder than a real glass has, and the composition may really crystallise or unmix.", "remarks": ["Some of these results are doubtful; see the notes after them."], "cell": "Number 1 of 5. One cell's values scatter about the glass's.", "atoms_in_the_cell": {"La": 42, "N": 12, "O": 45}, "structure": {"method": "A learned potential's quench, last relaxed in r²SCAN+rVV10 by our DFT code.", "cubic_cell_side_angstrom": 12.251, "positions_angstrom": {"La": [[2.15, 3.92, 10.83], [10.09, 7.87, 1.49], [4.49, 10.52, 7.68], [7.12, 8.26, 7.8], [4.5, 6.31, 0.45], [8.46, 7.32, 4.62], [6.78, 1.3, 7.49], [1.6, 6.54, 2.14], [1.1, 8.1, 5.32], [10.35, 1.68, 9.64], [7.43, 2.0, 11.91], [3.39, 6.93, 8.43], [3.47, 11.07, 4.52], [9.79, 0.94, 1.91], [12.24, 4.54, 8.13], [0.66, 0.85, 7.27], [10.17, 4.8, 11.47], [1.1, 10.16, 8.46], [7.56, 7.68, 11.04], [1.13, 9.95, 1.87], [6.49, 1.17, 3.66], [3.99, 0.82, 10.69], [2.14, 4.48, 5.11], [7.06, 10.59, 5.22], [7.63, 4.9, 1.88], [11.36, 4.46, 2.82], [10.42, 7.83, 8.17], [0.74, 1.08, 3.68], [8.54, 4.58, 8.04], [3.61, 2.04, 7.14], [4.11, 9.45, 11.32], [0.86, 7.5, 11.15], [4.5, 7.47, 4.44], [9.79, 1.86, 5.51], [6.9, 10.35, 1.47], [10.51, 10.5, 4.22], [5.98, 4.22, 5.2], [3.61, 3.34, 2.02], [5.72, 4.22, 9.88], [9.81, 11.08, 7.52], [10.51, 10.36, 10.99], [7.18, 11.07, 10.09]], "N": [[8.74, 6.34, 0.22], [8.95, 9.29, 9.34], [3.05, 6.51, 6.06], [5.62, 9.22, 9.49], [1.51, 3.11, 7.01], [5.81, 8.78, 5.91], [3.04, 12.08, 8.75], [10.85, 2.34, 3.43], [2.47, 8.14, 0.53], [11.32, 12.22, 5.79], [11.48, 11.84, 9.07], [7.46, 2.44, 5.45]], "O": [[8.98, 9.33, 6.03], [5.5, 11.29, 11.79], [2.5, 8.71, 9.66], [11.8, 6.01, 0.76], [4.05, 3.07, 4.98], [8.48, 3.39, 10.16], [6.0, 3.21, 2.8], [5.24, 0.06, 5.97], [4.11, 5.78, 10.44], [11.94, 8.78, 3.31], [11.76, 9.1, 0.29], [6.97, 6.15, 9.14], [8.55, 9.2, 3.09], [7.08, 11.06, 7.69], [2.5, 5.03, 0.54], [6.24, 1.22, 9.95], [3.69, 5.68, 2.87], [0.42, 5.91, 4.28], [11.9, 9.05, 6.86], [8.75, 0.01, 4.01], [7.43, 0.57, 1.53], [5.97, 4.41, 0.08], [8.6, 9.55, 0.02], [6.62, 6.16, 3.86], [11.87, 8.82, 9.73], [5.87, 3.6, 7.57], [12.07, 3.4, 10.18], [1.48, 5.94, 9.33], [9.19, 3.26, 0.9], [3.75, 2.86, 9.49], [9.53, 5.95, 3.08], [2.27, 11.81, 2.75], [2.6, 8.83, 3.65], [2.19, 0.51, 5.54], [2.58, 9.67, 6.57], [8.75, 6.47, 6.77], [5.64, 11.02, 3.35], [10.46, 3.21, 7.51], [11.55, 11.7, 2.43], [1.46, 3.33, 3.02], [10.3, 5.74, 9.25], [8.96, 0.93, 7.88], [5.79, 8.32, 0.34], [3.12, 2.26, 0.03], [9.16, 0.42, 11.29]]}}, "density": {"method": "The volume that VASP's r²SCAN+rVV10 gave after the learned potential's quench.", "known_error": "It was 4% from the measured density (root mean square) in 45 oxide glasses and dense films.", "g_per_cm3": 6.07}, "thermal_conductivity": {"method": "Calculated by the harmonic theory of Allen and Feldman, in r²SCAN+rVV10 without spin, by our plane-wave PAW DFT code. That relaxed the cell's atoms again at its volume, to 0.003 eV/Å, and found its force constants by perturbation theory, at 500 eV and Γ. They were interpolated to 4×4×4 wavevectors, with the long-ranged forces of the Born charges. A mode's diffusivity sums its couplings to the others by the heat flux, and we gave that sum's delta function a Gaussian's standard deviation of 0.74 meV, which is four spacings of the lower half of the modes. The modes have Bose–Einstein statistics, and the structure is frozen at every temperature. Anharmonicity, the long free paths of sound waves, any electrons' heat and a film's interfaces are left out.", "known_error": "It usually reads low, and it failed its check on films. For about 55 bulk oxide glasses at room temperature, it gave a median 0.8 of the measured value, and 0.65 to 1.1 for eight in ten. About a quarter of those were measured as diffusivities, which we multiplied by our own heat capacities. For 19 oxide and nitride films the median was 0.8 too, but that range was 0.5 to 1.6, and it predicted the changes between one laboratory's films no better than assuming none. In–Zn and In–Ga–Zn oxides read 0.45 to 0.75, and no oxide of Hf or Zr could be checked. Other temperatures are nearly unchecked, and the cold values can be much lower still, as Si₃N₄'s was at 100 K.", "at_300_k_w_per_m_k": 0.681, "along_x_y_and_z_at_300_k_w_per_m_k": [0.693, 0.662, 0.687], "by_temperature_w_per_m_k": {"100 K": 0.421, "150 K": 0.538, "200 K": 0.608, "250 K": 0.652, "300 K": 0.681, "400 K": 0.713, "500 K": 0.73, "600 K": 0.739}}, "dielectric_response": {"method": "Perturbation theory in r²SCAN+rVV10 by our DFT code, on a shifted 2×2×2 mesh, with the ions' part from the harmonic modes at Γ. One soft mode can dominate that part in a cell.", "known_error": "These weren't themselves checked against measurements. In 356 oxide cells both constants were a median 2% above those of a method in VASP, whose static constant erred by about 25% against measured oxides. That one was 1.6 to 1.8 times too high for five of nine films with much La or Zr, and only 0.4 to 0.6 of the four highest measured constants, those of Nb₂O₅, SrTa₂O₆, LaLuO₃ and a bismuth borate.", "electronic_dielectric_constant": 4.97, "static_dielectric_constant": 30.3, "mean_born_charges_e": {"La": 3.93, "N": -3.5, "O": -2.74}}, "notes_on_the_results": {"remarks": ["2 of the 6 melts showed Bragg peaks at first, and ended amorphous only when cooled again, faster.", "1 of the 6 melts ended with crystallites or stacked layers, and is left out."]}, "run_times": ["r²SCAN+rVV10 relaxation, perturbation theory with a field and Allen–Feldman sums in our DFT code (99 atoms): 802 s on 16 vCPUs (AMD EPYC)."]}